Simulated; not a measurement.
{"formula": "BaCu3Sb2", "space_group": "C2/m", "property": "plasma frequency and Fermi velocity", "method": {"name": "r²SCAN", "program": "The DFT code and BoltzTraP2 26.3.1", "known_error": "In our tests on 28 metals, its plasma frequencies missed the measured ones by 13% in the median and were mostly too high, most of all in the magnets Fe and FeSn, at 1.7 and 2.6 times the measured."}, "notes": ["BoltzTraP2 interpolated the bands from 574 irreducible k-points. The sums over the Fermi surface are at 300 K, without spin–orbit coupling. The plasma frequency is Drude's, unscreened. All electrons are taken to have one mean free path λ, which isn't calculated. Correlations that make electrons heavier are left out."], "values": {"plasma_frequency_eV": 3.04, "rms_fermi_velocity_1e5_m_per_s": 5.4, "resistivity_times_mean_free_path_1e-16_ohm_m2": 30.1, "lowest_plasma_frequency_eV": 1.91, "highest_plasma_frequency_eV": 3.94, "resistivity_times_mean_free_path_along_best_axis_1e-16_ohm_m2": 19.0, "resistivity_times_mean_free_path_along_worst_axis_1e-16_ohm_m2": 68.9}, "structure": {"cell": {"a": 16.476, "b": 4.359, "c": 8.171, "beta": 113.54}, "sites": [["Ba", "4i", 0.1463, 0, 0.0734], ["Cu", "4i", 0.0316, 0, 0.3897], ["Cu", "4i", 0.3049, 0, 0.5337], ["Cu", "4i", 0.4181, 0, 0.3981], ["Sb", "4i", 0.1866, 0, 0.6694], ["Sb", "4i", 0.4768, 0, 0.7808]], "relaxed_in": "r²SCAN", "starting_structure": "a calculated one from the Alexandria database"}, "ground_state": {"method": "r²SCAN", "program": "dft", "energy_above_hull_meV_per_atom": 44, "magnetic_order": "none"}, "notes_on_the_results": {"notes": ["The plasma frequency is 3.94 eV along b, 2.93 at 4° from c and 1.91 at 4° from the normal to the bc plane, with a root mean square of 3.04. On their own k-mesh, these sums have 0.27 states per eV and atom at the Fermi level.", "The resistivity times λ is 19.0 × 10⁻¹⁶ Ω m² along b, 30.7 at 5° from c and 68.9 at 5° from the normal to the bc plane, with a harmonic mean of 30.1."]}, "run_times": {"this_property": ["r²SCAN single point with band energies, 5 runs (12 atoms, 200 k-points): from 19 s (bands at 85 k-points) to 46 s (bands at 320 k-points) on 16 vCPUs, summing to 2.5 min.", "BoltzTraP2, band interpolation and Boltzmann transport, 3 runs (12 atoms, 5 bands): from 4 s (85 irreducible k-points) to 6 s (574 irreducible k-points) on 4 vCPUs (Intel Xeon), summing to 14 s.", "Together these used 41 vCPU-minutes."]}}